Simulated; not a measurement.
{"formula": "BaV4F12", "space_group": "I4/mmm", "property": "a calculation that gave no result", "of": {"calculation": "the spins' linear response", "settings": {"transition": "Néel", "functional": "r2SCAN"}}, "method": {"name": "the spins' linear response, for the crystal as relaxed in r²SCAN+U (U = 1 eV on V)", "program": "dft"}, "notes": ["The remaining notes are on the crystal's structure and ground state.", "r²SCAN+U can choose the wrong magnetic order, or give one to a crystal that really has none.", "With a U, an order of the d orbitals can distort a crystal far more than it really does."], "caution": "The crystal's structure or ground state is in some doubt; see the notes after the results.", "structure": {"cell": {"a": 8.061, "c": 7.958}, "sites": [["Ba", "2a", 0, 0, 0], ["V", "8f", 0.25, 0.25, 0.25], ["F", "8h", 0.2441, 0.2441, 0], ["F", "16n", 0, 0.2418, 0.2405]], "relaxed_in": "r²SCAN+U (U = 1 eV on V)", "starting_structure": "a calculated one from the Alexandria database"}, "ground_state": {"method": "r²SCAN+U", "program": "dft", "energy_above_hull_meV_per_atom": 35, "magnetic_order": "antiferromagnetic"}, "notes_on_the_results": {"notes": ["The calculation in r²SCAN gave no ordering temperature. The response leaves out the U with which the crystal was relaxed. The response couldn't be completed, as happens where a moment dies on the finer mesh or the state is unstable, so there are no values.", "The remaining notes are on the crystal's structure and ground state.", "The crystal's relaxation began in space group Fmmm with 17 atoms in the primitive cell, and ended within 0.03 Å of the higher symmetry of space group I4/mmm.", "The crystal comes out as a metal with its U, which suits insulators: a U favours moments, and an order of charges or orbitals that would open a gap can be missed."]}, "run_times": {"this_calculation": ["r²SCAN single point (17 atoms, 4×4×4 k-mesh, spin-polarised, light settings): 52 s on 16 vCPUs (AMD EPYC).", "r²SCAN single point with exchange couplings, stopped by an error (17 atoms, 7×7×7 k-mesh, spin-polarised): 8.4 min on 32 vCPUs (AMD EPYC).", "Together these used 4.7 vCPU-hours."]}}